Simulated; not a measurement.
{"formula": "C5H7BrO2Pd", "space_group": "P-1", "property": "refractive index and optical absorption", "method": {"name": "r²SCAN+rVV10 by independent particles, moved to HSE06's gap, without excitons, local fields, phonons or spin–orbit coupling", "program": "dft", "known_error": "In our tests on three crystals of molecules or rare-gas atoms the refractive index was 6 to 9% too high, partly because their relaxed cells are denser than the measured ones."}, "notes": ["If this gap lies between the filled and the empty d levels of Pd, excitations within that shell can absorb light far below it.", "The onsets rest on HSE06's gap, which is too narrow in such crystals, and leave out excitons, which lower a real edge and so take back much of that error, or reverse it. In our two tests, that gap lay 0.3 and 0.4 eV above the measured edge of absorption.", "Coordinates of k are in the reciprocal axes of the conventional cell.", "The remaining notes are on the crystal's structure and ground state.", "In a crystal of molecules, the gap in r²SCAN+rVV10 was typically 35 to 45% narrower than by G₀W₀ in our tests."], "values": {"refractive_index_at_long_wavelengths": 1.84, "electronic_permittivity": 3.4, "refractive_index_at_589_nm": 1.9, "refractive_index_at_589_nm_by_polarisation": {"at 39° from a": 1.74, "at 42° from b": 1.93, "at 23° from c": 2.02}, "birefringence_at_long_wavelengths": 0.233, "birefringence_at_589_nm": 0.285, "abbe_number": 20, "onset_of_direct_absorption_at_1_per_μm_eV": 4.04, "onset_above_band_gap_eV": 0.37, "onset_of_direct_absorption_at_10_per_μm_eV": 4.21, "direct_absorption_at_589_nm_per_μm": 0, "efficiency_of_an_ideal_solar_cell_0.5_μm_thick_by_direct_absorption_percent": 0.2}, "structure": {"cell": {"a": 4.87, "b": 6.051, "c": 12.05, "alpha": 84.97, "beta": 80.33, "gamma": 85.82}, "sites": [["Pd", "2i", 0.1592, 0.1031, 0.1075], ["H", "2i", 0.0692, 0.3951, 0.2728], ["H", "2i", 0.2183, 0.5144, 0.5571], ["H", "2i", 0.2594, 0.2866, 0.4684], ["H", "2i", 0.4187, 0.9422, 0.2669], ["H", "2i", 0.436, 0.271, 0.5857], ["H", "2i", 0.3676, 0.7477, 0.8753], ["H", "2i", 0.4077, 0.5073, 0.1032], ["C", "2i", 0.0121, 0.0245, 0.6415], ["C", "2i", 0.2309, 0.0517, 0.2769], ["C", "2i", 0.2396, 0.2803, 0.2404], ["C", "2i", 0.2466, 0.3351, 0.5541], ["C", "2i", 0.4295, 0.3411, 0.1433], ["O", "2i", 0.0048, 0.2465, 0.6255], ["O", "2i", 0.1999, 0.9028, 0.5967], ["Br", "2i", 0.1225, 0.2246, 0.9048]], "relaxed_in": "r²SCAN+rVV10", "starting_structure": "a measured one from the Crystallography Open Database"}, "ground_state": {"method": "r²SCAN+rVV10", "program": "dft", "energy_above_hull_meV_per_atom": 204, "magnetic_order": "none"}, "notes_on_the_results": {"notes": ["Every transition is moved up by 1.20 eV, which makes the least direct gap 3.74 eV, as in HSE06. The band gap in HSE06 is 3.67 eV, and without phonons nothing is absorbed between the two.", "The transition across r²SCAN+rVV10's least direct gap, at a point near k = (−0.11, 0.18, 0.04), is weak: its Kane energy 2|p|²/m is 0.03 eV, as a mean over polarisations. The first transition at that point whose mean Kane energy is 1 eV or more lies 0.98 eV higher.", "Direct absorption that is under 1 per μm, but can still matter in a thick piece, begins at the least direct gap of 3.74 eV.", "Some polarisation reaches 1 per μm at 3.75 eV, and at 4.35 eV all of them do, a spread of 0.60 eV. The first polarisation lies at 24° from a and the last at 31° from a, 52° apart. In between, the strongest absorption falls back to 1.1 per μm, at 4.00 eV.", "Up to 11 eV, the mean ε₂, smoothed by 0.1 eV, has peaks of 3.4 at 5.3 eV, 2.6 at 7.1 eV, 2.7 at 8.9 eV and 2.5 at 10.5 eV."]}, "run_times": {"this_property": ["HSE06 single point with band energies (32 atoms, 32 k-points, bands at 7 k-points): 24 s on 16 vCPUs (AMD EPYC).", "r²SCAN+rVV10 single point with independent-particle optics (32 atoms, 48 k-points, 24-point k-mesh for the optics, 156 bands, k·p interpolation between the k-points): 29 s on 16 vCPUs (AMD EPYC).", "r²SCAN+rVV10 single point with independent-particle optics (32 atoms, 48 k-points, 1 k-point for the optics, 57 empty bands): 13 s on 16 vCPUs (AMD EPYC).", "Together these used 18 vCPU-minutes."]}}